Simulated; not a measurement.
{"material": "amorphous SiO₂/largely crystalline HfO₂ with an oxide layer of 50% Li and 50% Ti", "family": "dipole layers between amorphous silica and largely crystalline hafnia", "design": {"dopant": "Li", "codopant": "Ti", "share": 50}, "added_cations_1e14_per_cm2": {"Li": 3.63, "Ti": 3.63}, "method": "Learned potentials made this structure. NEP89 quenched the two films, and PET-MAD relaxed them, and then, with every mass set to 25 u, melted the middle of the stack at 5000 K, held it at 3200 K for 4.5 ps, cooled it to 1400 K in 9 ps and then to 100 K, and relaxed it. r²SCAN at 500 eV (PAW, Γ point, dipole correction) then relaxed it for up to 12 steps, towards 0.12 eV/Å. Atoms tagged 0 stayed where the potentials put them, and those tagged 2 moved as one body. The undoped stacks' and crystalline oxides' values were calculated beforehand in the DFT code, with the same PAW files. A threshold shift is the vacuum step of a blank, which is the same stack with a layer of HfO₂, less this stack's.", "check_against_measurements": "This method missed its check: for six elements, differences between mean shifts were 0.32 V off, where 0.25 was allowed and predicting no change gives 0.44. That supports a large change's direction, and not its size. The other quantities are unchecked. No measured shift was compared for Li. Measured with Ti alone, in other stacks: about +0.25 V for 1 nm of its oxide (Maeng et al., Applied Physics Letters 96, 082905, 2010).", "limits": "There is no silicon channel, gate metal or fixed charge, and the layer was put at the interface by hand. The potentials have no explicit long-range electrostatics. PET-MAD's energies favour large dipoles more than r²SCAN's do, so it probably exaggerates differences between layers. The slab's free faces can set its gap. The melt's height is fixed by an assumed volume for each oxide, which the added thickness mostly repeats.", "note": "This is one small glass. Its step scatters from glass to glass by 0.6 to 1.2 V, depending on the layer, so only the mean of many is a prediction. A state's shares are as the DFT code divides it among the atoms, and another division would give other shares.", "zero_of_the_shifts": "The blank only adds HfO₂ to HfO₂, which should shift nothing, yet its vacuum step lies 0.26 ± 0.05 V from that of the stack with no layer, for an unknown cause. So the zero of these shifts is unsure by about that much, and those from the blank were mostly more negative than the measured ones.", "threshold_shift_of_all_cells_V": {"mean": -0.652, "standard_error": 0.075, "cells": 128, "mean_from_the_stack_with_no_layer": -0.387}, "r2SCAN": {"vacuum_step_hafnia_less_silica_eV": -0.527, "slab_gap_eV": 3.359, "highest_filled_state_shares": {"O": 0.95, "Si": 0.0, "Hf": 0.04, "Li": 0.01, "Ti": 0.0}, "lowest_empty_state_shares": {"O": 0.2, "Si": 0.0, "Hf": 0.04, "Li": 0.0, "Ti": 0.76}, "threshold_shift_V": -0.824, "largest_force_left_eV_per_angstrom": 0.069, "dopants": {"Li": {"effective_coordination_number": 3.38, "oxygen_bond_angstrom": 1.977, "share_of_its_oxygens_on_Si": 0.08, "share_of_its_oxygens_on_Hf": 0.85}, "Ti": {"effective_coordination_number": 4.37, "oxygen_bond_angstrom": 1.85, "share_of_its_oxygens_on_Si": 0.19, "share_of_its_oxygens_on_Hf": 0.69}}, "Si_O_Si_bridges": 44, "oxygens_on_one_Si": 8, "O_O_bonds": 0}, "structure_from_the_learned_potentials": {"cell_angstrom": [10.5, 10.5, 28.0], "elements": "O O O O Si O O Si O Si O Si O O O O O Si Si O O Si Si Si O Si O O O Si O O O Si Si O O O Si O Si O O Si O Si O O Si O O O O O Si O O O O O O Si O Si Si O O O Si O O Si O O Hf O O O O O Hf O Hf Hf O O O Hf Hf O Hf Hf O O Hf Hf O O O O O O O O O Hf O O Hf Hf O O O O O O O Hf O O O Hf Hf Hf O Hf Hf O O O Hf O O O Hf O O O Hf O Hf O Hf O O O O O O Li Ti O O Li Li O O Ti Ti Li Ti O", "tags": "111010101100111010101010011111110101000001110000000000011001110011110001112212122212112122222111111122121221212212112121112111222212211221112122111111111111111111", "positions_angstrom": [[2.389, 5.517, 11.465], [7.764, 8.206, 9.853], [10.05, 1.098, 11.784], [5.884, 2.443, 5.593], [2.707, 1.921, 14.161], [0.564, 1.267, 5.508], [6.934, 10.087, 11.662], [8.22, 1.629, 8.393], [8.912, 5.977, 9.41], [3.699, 5.343, 10.539], [4.979, 0.571, 7.359], [3.121, 4.092, 7.776], [5.129, 1.648, 12.133], [0.815, 9.695, 10.075], [1.746, 7.812, 12.351], [8.508, 2.124, 5.354], [9.376, 9.072, 11.687], [9.2, 8.319, 5.971], [1.54, 8.52, 9.123], [8.0, 7.351, 5.365], [5.341, 0.696, 9.962], [5.835, 0.018, 8.612], [7.821, 8.708, 11.41], [1.862, 1.843, 8.871], [3.276, 1.653, 5.725], [4.387, 7.868, 9.112], [8.396, 1.945, 9.947], [3.191, 4.982, 9.078], [10.266, 6.106, 11.807], [1.238, 6.671, 11.381], [9.9, 3.819, 10.909], [1.086, 7.13, 9.824], [7.012, 6.582, 7.642], [9.149, 5.284, 10.877], [3.934, 6.487, 6.263], [3.1, 8.775, 9.465], [9.583, 1.3, 7.59], [5.411, 6.386, 5.569], [4.66, 1.943, 6.543], [0.157, 7.94, 5.321], [6.974, 6.236, 6.04], [1.057, 10.164, 12.924], [3.05, 1.984, 10.038], [9.822, 2.253, 10.642], [1.915, 0.639, 7.779], [9.534, 1.0, 5.987], [1.792, 3.168, 7.908], [2.84, 7.321, 5.404], [8.152, 7.243, 8.602], [7.395, 0.229, 8.205], [2.162, 9.77, 5.518], [4.149, 7.168, 7.705], [7.429, 4.682, 5.722], [3.195, 5.057, 6.488], [1.643, 8.293, 5.901], [5.538, 1.787, 17.784], [4.58, 6.717, 10.301], [9.048, 9.944, 5.719], [7.467, 2.858, 7.635], [7.234, 7.632, 12.438], [4.419, 4.008, 11.162], [5.415, 0.104, 11.471], [4.41, 3.12, 7.632], [1.981, 0.748, 6.134], [3.788, 2.528, 11.408], [0.507, 1.856, 9.67], [5.577, 8.929, 8.861], [2.692, 2.422, 12.592], [7.337, 3.072, 6.027], [9.196, 7.953, 7.574], [1.437, 8.235, 7.498], [0.176, 10.022, 11.559], [9.492, 1.715, 16.022], [8.349, 2.087, 13.39], [2.126, 0.774, 22.251], [0.374, 7.172, 22.675], [2.606, 1.191, 17.294], [2.13, 10.02, 20.667], [5.992, 4.174, 16.68], [5.627, 10.028, 20.663], [9.126, 0.775, 22.249], [5.627, 7.5, 20.864], [2.893, 9.113, 13.393], [5.626, 0.777, 22.247], [5.202, 6.598, 17.447], [7.503, 8.939, 19.086], [5.626, 2.25, 20.857], [9.066, 4.846, 18.558], [7.378, 8.614, 21.147], [7.377, 4.732, 22.62], [5.626, 6.027, 22.252], [0.378, 3.36, 21.149], [3.878, 4.731, 22.623], [6.32, 3.948, 13.533], [4.47, 1.132, 16.327], [0.76, 2.184, 17.023], [7.476, 7.814, 16.134], [2.381, 6.611, 17.477], [3.471, 8.012, 14.856], [1.178, 1.939, 14.755], [0.377, 4.73, 22.62], [9.127, 7.496, 20.854], [0.292, 3.513, 18.898], [7.38, 7.174, 22.674], [3.655, 8.843, 18.935], [7.378, 3.364, 21.146], [2.127, 7.493, 20.861], [0.342, 0.788, 18.457], [3.876, 8.612, 21.151], [9.131, 10.004, 18.597], [7.377, 9.982, 22.622], [0.375, 9.979, 22.617], [7.499, 6.058, 18.23], [2.127, 2.243, 20.859], [3.802, 4.114, 18.9], [8.416, 6.0, 14.408], [3.875, 7.173, 22.679], [7.158, 5.809, 16.098], [9.128, 2.246, 20.859], [0.054, 7.082, 15.622], [1.65, 3.917, 16.772], [1.934, 4.886, 18.426], [3.876, 3.363, 21.149], [2.078, 10.098, 18.565], [1.933, 9.001, 16.878], [7.35, 2.45, 17.041], [2.126, 6.023, 22.252], [5.626, 4.778, 20.665], [3.876, 1.923, 22.675], [3.878, 9.981, 22.624], [3.864, 8.038, 16.853], [7.376, 1.924, 22.672], [9.124, 10.023, 20.664], [4.316, 9.604, 12.028], [5.614, 4.9, 18.53], [9.128, 4.773, 20.663], [0.377, 1.921, 22.678], [0.494, 8.744, 19.034], [9.848, 1.04, 14.167], [9.674, 8.954, 16.948], [9.126, 6.026, 22.246], [7.33, 3.582, 18.981], [0.378, 8.609, 21.146], [2.129, 4.772, 20.668], [8.597, 4.213, 16.692], [5.844, 6.082, 14.567], [7.97, 0.986, 18.168], [0.107, 6.125, 18.368], [7.77, 5.116, 11.65], [6.165, 0.142, 18.858], [0.712, 7.605, 17.299], [9.115, 9.75, 14.397], [3.781, 2.749, 15.026], [4.872, 4.33, 14.988], [10.279, 5.721, 14.335], [4.87, 9.748, 16.65], [3.282, 0.403, 14.372], [6.588, 2.276, 13.562], [9.049, 8.244, 15.408], [6.744, 7.801, 17.969], [7.059, 5.939, 13.196], [6.373, 1.674, 15.297]]}, "structure_after_r2SCAN": {"cell_angstrom": [10.5, 10.5, 28.0], "elements": "O O O O Si O O Si O Si O Si O O O O O Si Si O O Si Si Si O Si O O O Si O O O Si Si O O O Si O Si O O Si O Si O O Si O O O O O Si O O O O O O Si O Si Si O O O Si O O Si O O Hf O O O O O Hf O Hf Hf O O O Hf Hf O Hf Hf O O Hf Hf O O O O O O O O O Hf O O Hf Hf O O O O O O O Hf O O O Hf Hf Hf O Hf Hf O O O Hf O O O Hf O O O Hf O Hf O Hf O O O O O O Li Ti O O Li Li O O Ti Ti Li Ti O", "tags": "111010101100111010101010011111110101000001110000000000011001110011110001112212122212112122222111111122121221212212112121112111222212211221112122111111111111111111", "positions_angstrom": [[2.352, 5.567, 11.448], [7.773, 8.256, 9.813], [9.98, 1.221, 11.782], [5.884, 2.443, 5.593], [2.543, 2.184, 14.023], [0.564, 1.267, 5.508], [6.962, 10.214, 11.573], [8.22, 1.629, 8.393], [8.939, 6.009, 9.385], [3.642, 5.398, 10.501], [4.979, 0.571, 7.359], [3.121, 4.092, 7.776], [5.066, 1.754, 12.08], [0.767, 9.78, 10.022], [1.789, 7.87, 12.378], [8.508, 2.124, 5.354], [9.371, 9.162, 11.654], [9.2, 8.319, 5.971], [1.51, 8.581, 9.118], [8.0, 7.351, 5.365], [5.359, 0.774, 9.923], [5.835, 0.018, 8.612], [7.821, 8.819, 11.35], [1.862, 1.843, 8.871], [3.276, 1.653, 5.725], [4.351, 7.902, 9.103], [8.396, 2.016, 9.921], [3.126, 5.032, 9.044], [10.236, 6.209, 11.814], [1.226, 6.754, 11.41], [9.899, 3.911, 10.898], [1.078, 7.206, 9.848], [7.012, 6.582, 7.642], [9.139, 5.368, 10.88], [3.934, 6.487, 6.263], [3.079, 8.835, 9.438], [9.583, 1.3, 7.59], [5.411, 6.386, 5.569], [4.66, 1.943, 6.543], [0.157, 7.94, 5.321], [6.974, 6.236, 6.04], [1.094, 10.281, 12.797], [3.074, 1.961, 9.977], [9.811, 2.355, 10.616], [1.915, 0.639, 7.779], [9.534, 1.0, 5.987], [1.792, 3.168, 7.908], [2.84, 7.321, 5.404], [8.152, 7.243, 8.602], [7.395, 0.229, 8.205], [2.162, 9.77, 5.518], [4.149, 7.168, 7.705], [7.429, 4.682, 5.722], [3.195, 5.057, 6.488], [1.643, 8.293, 5.901], [5.273, 2.343, 17.697], [4.539, 6.76, 10.289], [9.048, 9.944, 5.719], [7.467, 2.858, 7.635], [7.201, 7.783, 12.378], [4.391, 4.056, 11.044], [5.434, 0.211, 11.437], [4.41, 3.12, 7.632], [1.981, 0.748, 6.134], [3.745, 2.601, 11.325], [0.514, 1.918, 9.683], [5.559, 8.945, 8.877], [2.579, 2.58, 12.432], [7.337, 3.072, 6.027], [9.196, 7.953, 7.574], [1.437, 8.235, 7.498], [0.138, 10.148, 11.52], [9.28, 2.271, 15.882], [8.144, 2.545, 13.184], [1.83, 1.423, 22.149], [0.078, 7.822, 22.573], [2.375, 1.739, 17.172], [1.834, 10.67, 20.564], [5.732, 4.711, 16.569], [5.331, 10.677, 20.561], [8.829, 1.424, 22.147], [5.331, 8.15, 20.762], [2.848, 9.331, 13.33], [5.33, 1.427, 22.145], [4.925, 7.17, 17.41], [7.214, 9.548, 18.943], [5.33, 2.9, 20.755], [8.792, 5.424, 18.473], [7.082, 9.264, 21.045], [7.081, 5.381, 22.518], [5.33, 6.676, 22.15], [0.082, 4.009, 21.047], [3.582, 5.38, 22.521], [5.957, 4.236, 13.323], [4.265, 1.612, 16.245], [0.535, 2.744, 16.883], [7.261, 8.268, 15.846], [2.079, 7.204, 17.424], [3.306, 8.352, 14.897], [1.007, 2.298, 14.583], [0.08, 5.379, 22.518], [8.831, 8.145, 20.752], [0.037, 4.121, 18.797], [7.084, 7.824, 22.572], [3.365, 9.468, 18.86], [7.081, 4.013, 21.044], [1.83, 8.142, 20.758], [0.079, 1.399, 18.324], [3.579, 9.262, 21.048], [8.848, 10.613, 18.514], [7.081, 10.631, 22.52], [0.079, 10.629, 22.515], [7.268, 6.636, 18.043], [1.831, 2.892, 20.757], [3.517, 4.71, 18.797], [8.207, 6.012, 14.294], [3.578, 7.822, 22.577], [6.969, 6.264, 15.928], [8.832, 2.895, 20.757], [-0.264, 7.646, 15.528], [1.388, 4.498, 16.636], [1.652, 5.46, 18.318], [3.58, 4.013, 21.046], [1.79, 10.703, 18.465], [1.66, 9.577, 16.79], [7.082, 3.018, 16.966], [1.83, 6.673, 22.15], [5.33, 5.428, 20.563], [3.58, 2.572, 22.573], [3.582, 10.631, 22.522], [3.612, 8.591, 16.861], [7.079, 2.574, 22.57], [8.828, 10.673, 20.562], [4.35, 9.716, 12.016], [5.342, 5.476, 18.419], [8.831, 5.422, 20.56], [0.08, 2.57, 22.576], [0.197, 9.353, 18.922], [9.614, 1.568, 14.061], [9.39, 9.598, 16.833], [8.83, 6.675, 22.144], [7.043, 4.196, 18.894], [0.081, 9.259, 21.044], [1.833, 5.421, 20.565], [8.379, 4.693, 16.636], [5.676, 6.411, 14.392], [7.74, 1.622, 18.118], [-0.182, 6.722, 18.269], [7.718, 5.218, 11.567], [5.852, 0.629, 18.718], [0.431, 8.201, 17.232], [8.9, 10.29, 14.182], [3.572, 3.104, 14.856], [4.607, 4.768, 14.834], [10.083, 6.128, 14.406], [4.705, 10.251, 16.62], [3.15, 0.693, 14.288], [6.384, 2.607, 13.467], [8.84, 8.865, 15.308], [6.551, 8.384, 17.74], [6.909, 6.075, 13.058], [6.206, 2.127, 15.232]]}, "run_times": ["melt and quench of 2 cells with the learned potential PET-MAD, 64 runs (162 atoms): 2,114 to 5,623 s each on 4 vCPUs (AMD EPYC, Intel Xeon).", "r²SCAN relaxation, 128 runs (162 atoms): 72 to 1,006 s each on 16 vCPUs (AMD EPYC, Intel Xeon).", "HSE06 single point, 4 runs (162 atoms): 407 to 1,090 s each on 16 vCPUs (AMD EPYC, Intel Xeon)."]}